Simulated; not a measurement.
{"conductor": "TaN (WC type)", "boundary": "(0001) twin boundary", "disorientation_deg": 60, "series": ["The resistance of grain boundaries in TaN (WC type): twins by 180° about the boundary's normal", "The resistance of the (0001) twin boundary in WC type conductors"], "method": "Landauer transmission at zero bias between two semi-infinite perfect crystals, from plane-wave PAW DFT in our DFT code, in r²SCAN, PBEsol, LAK (the meta-GGA of Lebeda, Aschebrock and Kümmel) and PBEsol+SOC (with spin–orbit coupling), all on one structure. The junction's potential comes from a slab of 47 atoms, with about 25 Å or more of each crystal, k-points that span 57 Å or more, Fermi–Dirac occupations at 300 K and no search for lower electronic states. Each crystal's potential comes from a bulk run of its own. The plane waves fade out smoothly around 510 eV in r²SCAN, 480 eV in PBEsol, 570 eV in LAK and 480 eV in PBEsol+SOC. The conductance per area, G, is averaged over the electrons' energies at 300 K, with the atoms at rest, and is summed over 266 inequivalent k-points in r²SCAN, which the program refined. With G₁ and G₂ the perfect crystals' ballistic conductances, the specific resistance is 1/G − (1/G₁ + 1/G₂)/2, a formula that takes the arriving electrons' directions to be randomised. 1 fΩ m² is 10⁻¹⁵ Ω m². In r²SCAN, PBEsol, LAK and PBEsol+SOC we left out the program's second self-consistent run, at 300 K and on refined k-points.", "structure_found_by": "The clean boundary is flat, ordered and at 0 K. 1,372 trials on interatomic potentials, ranked by the learned potential PET-MAD, proposed its forms, at the crystal's own composition. r²SCAN relaxed the best in a periodic bicrystal, whose boundaries are about 11 Å apart, and this is the lowest that ended soundly, or the simplest that ties with it. It was then set between two perfect crystals at r²SCAN's lattice, which were held at the offset of that bicrystal's grains, and r²SCAN relaxed the 19 Å between them again, in a slab with about 7 Å or more of each.", "tests": "On 15 ordered grain boundaries in 11 conductors, 25 Å of each crystal in the slab changed the resistance by at most 0.5%. Relaxing a region about 10 Å thicker around each of those boundaries changed its resistance by at most 2%. As a second code, SIESTA with TBtrans repeated 200 of our smaller ordered boundaries in PBEsol, on the same structures and by the same formula. Of those, 95 had a guest, and 183 were drawn at random. It gave no result on 2 more. Our DFT code's whole resistance differed from SIESTA's by a median 1.3%, and by at most 20%.", "lab_check": "We found no usable measurement of the resistance of a boundary or fault in such a compound. On elemental metals' clean boundaries this method missed its lab check, as in earlier studies, since real polycrystals resisted up to several times as much.", "doubts": ["Some of these results are doubtful; see the notes after them."], "results": {"r²SCAN": {"specific_resistance_fOhm_m2": 101, "conductance_per_fOhm_m2": 0.00694, "perfect_crystal's_ballistic_conductance_per_fOhm_m2": 0.0233, "percent_of_channels_reflected": 70.2, "program's_estimate_of_the_k_sum's_error_in_the_conductance_percent": 0.9}, "PBEsol": {"specific_resistance_fOhm_m2": 77.9, "conductance_per_fOhm_m2": 0.009126, "perfect_crystal's_ballistic_conductance_per_fOhm_m2": 0.0316, "percent_of_channels_reflected": 71.1, "program's_estimate_of_the_k_sum's_error_in_the_conductance_percent": 0.9}, "LAK": {"specific_resistance_fOhm_m2": 134, "conductance_per_fOhm_m2": 0.005263, "perfect_crystal's_ballistic_conductance_per_fOhm_m2": 0.018, "percent_of_channels_reflected": 70.8, "program's_estimate_of_the_k_sum's_error_in_the_conductance_percent": 1.0}, "PBEsol+SOC": {"specific_resistance_fOhm_m2": 144, "conductance_per_fOhm_m2": 0.00462, "perfect_crystal's_ballistic_conductance_per_fOhm_m2": 0.0138, "percent_of_channels_reflected": 66.5, "program's_estimate_of_the_k_sum's_error_in_the_conductance_percent": 0.9}}, "range_across_methods_as_percent_of_their_mean": 57.7, "resistivity_that_one_such_boundary_across_a_line_every_10_nm_would_add_uOhm_cm": {"r²SCAN": 1010, "PBEsol": 779, "LAK": 1340, "PBEsol+SOC": 1440}, "copper_calculated_likewise": {"boundary": "Σ5 (210)[001] symmetric tilt boundary", "specific_resistance_fOhm_m2": {"r²SCAN": 0.142, "PBEsol": 0.14, "LAK": 0.146}, "this_boundary's_over_that": {"r²SCAN": 710, "PBEsol": 560, "LAK": 920}}, "the_boundary": {"about": "In r²SCAN, for the clean boundary in the periodic bicrystal. A bond joins unlike atoms within 2.78 Å. An atom is disturbed if its neighbours lie, as a root mean square, over a tenth of the shortest bond from their places in either grain.", "lattice_constants_A": [2.937, 2.937, 2.885], "energy_J_m2": 0.287, "excess_volume_A3_per_A2": -0.07, "repeat's_area_A2": 7.5, "the_boundary's_plane_is": "no mirror or glide plane", "disturbed_atoms_per_nm2": 40.2, "net_bonds_missing_per_nm2": 0.0, "shortest_distances_A": {"bicrystal": {"N–N": 2.85, "N–Ta": 2.21, "Ta–Ta": 2.88}, "bulk": {"N–N": 2.88, "N–Ta": 2.23, "Ta–Ta": 2.88}}}, "its_electrons": {"method": "r²SCAN", "percent_reflected_at_0.15_eV_below_the_Fermi_level_at_it_and_0.15_eV_above": [66, 71, 61], "least_and_most_Bader_charge_e": {"between_the_crystals": {"N": [-1.73, -1.66], "Ta": [1.66, 1.7]}, "in_the_lower_crystal": {"N": -1.66, "Ta": 1.66}}}, "structure": {"repeat_in_the_plane_A": [[2.9365, 0.0, 0.0], [-1.4683, 2.5431, 0.0]], "lower_crystal": {"fills_the_heights_below_A": 2.129, "vectors_A": [[1.4683, -2.5431, 0.0], [1.4683, 2.5431, 0.0], [0.0, 0.0, 2.8847]], "atoms_A": [["Ta", -0.734, 2.119, 4.292], ["N", 0.734, 1.272, 5.735]]}, "atoms_between_A": [["N", 0.734, 1.272, 2.85], ["Ta", -0.734, 2.119, 4.292], ["N", 0.734, 1.272, 5.733], ["Ta", -0.734, 2.119, 7.178], ["N", 0.734, 1.272, 8.617], ["Ta", -0.734, 2.119, 10.057], ["N", 0.734, 1.272, 11.469], ["Ta", 2.202, 0.424, 12.882], ["N", 0.734, 1.272, 14.322], ["Ta", 2.202, 0.424, 15.76], ["N", 0.734, 1.272, 17.206], ["Ta", 2.202, 0.424, 18.647], ["N", 0.734, 1.272, 20.089]], "upper_crystal": {"fills_the_heights_above_A": 20.81, "vectors_A": [[-1.4683, 2.5431, 0.0], [-1.4683, -2.5431, 0.0], [0.0, 0.0, 2.8847]], "atoms_A": [["Ta", 2.202, 0.424, 15.762], ["N", 0.734, 1.272, 17.204]]}}, "notes_on_the_results": {"doubts": ["In r²SCAN, PBEsol, LAK and PBEsol+SOC: a crystal has few channels. ", "In r²SCAN, LAK and PBEsol+SOC: the program warned of cutoff below recommended."]}, "run_times": ["r²SCAN relaxation between two leads, in our DFT code (23 atoms): 17 s on 16 vCPUs (Intel Xeon 6975P-C).", "r²SCAN transmission in our DFT code (47 atoms): 343 s on 16 vCPUs (Intel Xeon).", "PBEsol transmission in our DFT code (47 atoms): 82 s on 16 vCPUs (AMD EPYC).", "LAK transmission in our DFT code (47 atoms): 219 s on 16 vCPUs (Intel Xeon).", "PBEsol+SOC transmission in our DFT code (47 atoms): 56 s on one H100."]}